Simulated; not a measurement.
{"formula": "Rb2Ac2USe6", "space_group": "C2/m", "property": "electric field gradients and quadrupole couplings", "method": {"name": "r²SCAN+rVV10", "program": "dft", "known_error": "In our tests on 74 crystals, none a known magnet or with a U, 83 quadrupole couplings lay typically 10% from the measured ones, but small ones can be far off, and in four salts with nearly degenerate d orbitals Fe's Mössbauer splittings were mostly 1.6 to 3 times too large."}, "notes": ["The gradients are for atoms at rest. Vzz is the tensor's principal value of largest size. A coupling is the size of eQVzz/h, for the isotope's tabulated quadrupole moment Q (Stone, IAEA, INDC(NDS)-0833, 2021). A site's number counts its element's sites in the structure's order.", "Spin–orbit coupling is left out, which can move the gradients at and beside U. In our tests it moved some heavy elements' by next to nothing, and Bi's in Bi₂Se₃ by over half.", "We haven't compared a gradient at Ac with measurement, so the known error doesn't cover it.", "The remaining notes are on the crystal's structure and ground state.", "A partly filled 5f shell has several states in r²SCAN, and a calculation can end in one that is up to 0.1 eV per atom above the lowest, with another gap and another ranking of the magnetic orders.", "The ground state's moments on uranium are the spins alone, without the orbital moments that spin–orbit coupling brings. The real moments on uranium, and their order, may be quite different, or they may vanish.", "r²SCAN puts the filled 5f levels of uranium too high and the empty ones too low, so the real gap may be much wider than r²SCAN's.", "With spin–orbit coupling a gap in r²SCAN+rVV10 is usually too narrow, so it needn't be nearer the real one than the gap without.", "r²SCAN+rVV10 can choose the wrong magnetic order, or give one to a crystal that really has none."], "caution": "Some of these results are doubtful; see the notes after them.", "values": {"sites": {"Rb": {"Vzz_1e21_V_per_m2": -3.02, "asymmetry": 0.19, "Vzz_axis": "at 37° to its shortest bond (to Se)", "isotope": "87Rb", "quadrupole_coupling_size_MHz": 9.76, "highest_NQR_line_MHz": 4.91}, "Ac": {"Vzz_1e21_V_per_m2": 14.7, "asymmetry": 0.04}, "U": {"Vzz_1e21_V_per_m2": null}, "Se1": {"Vzz_1e21_V_per_m2": -0.73, "asymmetry": 0.88}, "Se2": {"Vzz_1e21_V_per_m2": 2.31, "asymmetry": 0.64}}}, "structure": {"cell": {"a": 7.755, "b": 13.273, "c": 8.37, "beta": 108.23}, "sites": [["Rb", "4g", 0, 0.1714, 0], ["Ac", "4h", 0, 0.3343, 0.5], ["U", "2c", 0, 0, 0.5], ["Se", "4i", 0.2373, 0, 0.2998], ["Se", "8j", 0.2231, 0.1566, 0.7009]], "relaxed_in": "r²SCAN+rVV10", "starting_structure": "a calculated one from the Alexandria database"}, "ground_state": {"method": "r²SCAN+rVV10", "program": "dft", "energy_above_hull_meV_per_atom": 60, "magnetic_order": "antiferromagnetic", "kind_of_order_is_decided_in_this_method": false}, "notes_on_the_results": {"notes": ["In 10²¹ V/m², Vzz comes out as +6.81 (asymmetry 0.64) at U. That isn't given as a value, since the f shell may be partly filled, and this calculation can't be relied on for which of its orbitals are filled.", "The gradients are those of the magnetic state, whose order, uneven filling of the orbitals or slight distortion can give a site a gradient or an asymmetry that the structure's symmetry forbids. Where it makes a site's atoms differ, the largest is given. Vzz runs from +1.85 to +2.31 at Se2. An NQR line leaves out the hyperfine field of that order, which would split it.", "Where the asymmetry is near 1, Vzz's sign and axis say little.", "The remaining notes are on the crystal's structure and ground state.", "The magnetic order is undecided, since the orders that were compared may have ended in different structures or states.", "In its magnetic order, a distortion strains the crystal by up to 0.2%, which is averaged out in the structure that is given.", "The ground state's band edges weren't searched for again with spin–orbit coupling, so its gap with that may be too wide."]}, "run_times": {"this_property": ["r²SCAN+rVV10 single point with electric field gradients (22 atoms, 64 k-points, spin-polarised): 18 min on 32 vCPUs (Intel Xeon)."]}}